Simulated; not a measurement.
{"formula": "LaCo2Si4", "space_group": "Pnma", "property": "optical response and colour of a metal", "method": {"name": "r²SCAN", "program": "dft", "known_error": "In our tests on 21 metals, its reflectance near 633 nm missed the measured one by 4 percentage points in the median, but by 19 to 28 in copper, TiN and AuAl₂, and in an earlier test by 38 in VN."}, "notes": ["The spectrum is that of independent particles, without local fields or spin–orbit coupling. The free electrons' damping isn't calculated, but taken as 0.1 eV. The transitions between bands are smeared by 0.1 eV, and their lifetimes, which would smooth peaks and dips, are left out.", "A reflectance is a flat surface's at normal incidence, and the colour is that of its mirror reflection in daylight. They and ε are means over polarisations. The film is free-standing and has that mean ε, and the sunlight is AM1.5G. The sphere is far smaller than the wavelength, and a value for a range is a mean over photon energy.", "r²SCAN misplaces the f levels of La, so the transitions from or to them are unreliable.", "The lowest plasmon is taken as the first energy at which ε₁ rises through zero with an ε₂ under 2, or under 5 if that zero is sharp. The strongest peak of energy loss can lie far higher. Over 8 eV ε₁ often grazes zero, so the plasmon can be many eV wide, and another zero could have counted. Its energy hasn't been tested against measurement.", "The remaining notes are on the crystal's structure and ground state.", "r²SCAN puts the magnetic metals Cr, Fe and Co too low in energy beside many of their compounds, so one that has been made can seem unstable, most of all where that element is among its competing phases."], "caution": "The crystal's structure or ground state is in some doubt; see the notes after the results.", "values": {"unscreened_plasma_energy_of_free_electrons_eV": 2.49, "least_unscreened_plasma_energy_over_polarisations_eV": 1.36, "polarisation_of_plasmon_and_onset": "along b", "lowest_plasmon_eV": 16.49, "interband_onset_eV": null, "reflectance_percent": {"450 nm": 49, "550 nm": 51, "633 nm": 52, "650 nm": 51}, "permittivity_at_633_nm": {"ε1": 11, "ε2": 24}, "interband_ε2": {"0.5 eV": 30, "0.75 eV": 23, "1 eV": 22, "1.25 eV": 23, "1.5 eV": 22, "2 eV": 24, "3 eV": 18, "5 eV": 13}, "colour_CIELAB": {"L*": 77, "a*": 0, "b*": 2, "C*": 2}, "sunlight_absorbed_by_an_opaque_piece_percent": 49, "daylight_through_a_10_nm_film_percent": 20, "width_of_hyperbolic_range_eV": 0.0, "absorption_of_a_small_sphere_in_water_um2_per_um3": {"400 to 700 nm": 11, "700 to 1350 nm": 3.8}, "mean_interband_ε2_from_800_to_2500_nm": 23}, "structure": {"cell": {"a": 16.119, "b": 3.899, "c": 6.643}, "sites": [["La", "4c", 0.1137, 0.25, 0.0084], ["Co", "4c", 0.2293, 0.25, 0.5489], ["Co", "4c", 0.4636, 0.25, 0.8622], ["Si", "4c", 0.0952, 0.25, 0.499], ["Si", "4c", 0.2926, 0.25, 0.2334], ["Si", "4c", 0.3107, 0.25, 0.8474], ["Si", "4c", 0.4639, 0.25, 0.2154]], "relaxed_in": "r²SCAN", "starting_structure": "a guess, made by putting other elements into a known structure and scaling its cell"}, "ground_state": {"method": "r²SCAN", "program": "dft", "energy_above_hull_meV_per_atom": 36, "magnetic_order": "none"}, "notes_on_the_results": {"notes": ["The free electrons' plasma energy is 2.49 eV (1.4 along a, 3.4 along b and 2.3 along c). The plasmon is given for light polarised along b, where the crystal conducts best. That polarisation's ε₁ first rises through zero at 0.67 eV, but with an ε₂ of 27 that is too damped to count as a plasmon. The lowest zero that is sharp, or has little loss, is the plasmon at 16.49 eV.", "For light polarised along b, the ε₂ of the transitions between bands is already over 1 at 0.3 eV, the lowest energy that is looked at, so no onset is given. A clear window, in which it stays under 1 just above the plasmon, is looked for only where the plasmon lies under 5 eV.", "At 633 nm, depending on the polarisation, it reflects 55% along a, 51% along b and 49% along c, a contrast of 6 points.", "The absorption of a small sphere of it in water has no strong, clear peak between 0.5 and 5 eV, but rises to 35 μm² per μm³ by 5 eV. The sphere's plasmon needs ε₁ near −3.5 and a small ε₂.", "From 5.10 eV to 5.62 eV, ε₁ is negative for one polarisation and positive for another, and that is the widest of several such stretches. But to count as hyperbolic it has to be larger in size than ε₂ in both, and no such range is 0.05 eV wide. Within that stretch it comes nearest at 5.48 eV, where ε is −0.40 + 12i along a, 0.39 + 12i along b and 0.37 + 14i along c.", "The remaining notes are on the crystal's structure and ground state.", "The crystal's relaxation moved far from the starting structure."]}, "run_times": {"this_property": ["r²SCAN single point with independent-particle optics (28 atoms, 140 k-points, 70-point k-mesh for the optics, 339 bands, k·p interpolation between the k-points): 90 s on 16 vCPUs (AMD EPYC)."]}}